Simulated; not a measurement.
{"formula": "InGa7N8", "space_group": "Cm", "property": "point defect", "of": {"defect": "Ga on In's site"}, "method": {"name": "HSE06 supercell at one k-point, with the atoms held where r²SCAN left them after a search in PBEsol, and corrected for its size", "program": "VASP 6.6.1, with our DFT code for the band gap and the permittivities, and pydefect 0.10.1 for the correction", "known_error": "This sort of defect wasn't checked systematically, but donors' levels deeper than 0.1 eV were 0.3 eV from measured ones on average, and anion vacancies' 0.5 eV."}, "notes": ["Charges from +2 to −2 were calculated, in a supercell of 64 atoms whose images lie 10.0 Å apart. There, at one mean-value k-point, away from Γ, VASP relaxed 13 defect structures with PBEsol, and then, with r²SCAN, the best at each charge that the defect held. A relaxation stops, often at its first step in the second functional, once it is predicted to gain under 4 meV more in the first or 8 meV in the second, and that gain is counted. One that runs out of steps may have up to 50 meV left. The size correction (after Kumagai and Oba) uses a static permittivity of 10.0 to 11.0 by axis.", "VASP then ran HSE06 on one of the defect's structures and on the perfect cell, with the atoms held. Those are the states that were stable in r²SCAN or might become so, and the hybrid hasn't tested any other charge. The valence-band top is the perfect cell's highest level, moved by r²SCAN's step from its k-point to the true top, and the gap of 2.7 eV is HSE06's by our DFT code.", "An electron that might trap itself beside it wasn't sought. Only the nearest neighbours are listed, so longer bonds may be left out.", "The remaining notes are on the crystal's structure and ground state.", "The gap in r²SCAN is typically 20 to 30% too narrow, by our tests."], "caution": "Some of these results are doubtful; see the notes after them.", "structure": {"cell": {"a": 10.509, "b": 6.455, "c": 7.669, "beta": 133.15}, "sites": [["In", "2a", 0, 0, 0], ["Ga", "2a", 0.0865, 0, 0.6668], ["Ga", "2a", 0.501, 0, 0.0054], ["Ga", "2a", 0.578, 0, 0.6665], ["Ga", "4b", 0.2498, 0.2524, 0.5026], ["Ga", "4b", 0.3363, 0.2496, 0.1729], ["N", "2a", 0.2018, 0, 0.0009], ["N", "2a", 0.2747, 0, 0.6686], ["N", "2a", 0.69, 0, 0.0039], ["N", "2a", 0.7544, 0, 0.6489], ["N", "4b", 0.0246, 0.2636, 0.1807], ["N", "4b", 0.4376, 0.2522, 0.5038]], "relaxed_in": "r²SCAN", "starting_structure": "an ordered model of a disordered alloy, made by putting other elements into a structure from the Materials Project or the Crystallography Open Database and relaxing it with the learned potential PET-OMat"}, "values": {"host_band_gap_eV": 2.69, "stable_charges": [0], "transition_levels": []}, "ground_state": {"method": "r²SCAN", "program": "our DFT code", "energy_above_hull_meV_per_atom": 30, "magnetic_order": "none"}, "notes_on_the_results": {"notes": ["The defect is neutral at every Fermi level, with no level found in the gap. No positive state was found to be stable in the gap. No negative state was found to be stable in the gap.", "Counting from the valence-band top, the study from r²SCAN's energies, in the same gap, has no level in the gap.", "At a charge of 0, it has 4 N at 1.95 Å, where In had 4 N at 2.10 Å.", "HSE06 often makes so wide a gap too narrow, by a few tenths of an eV or, in the widest, by over 2 eV, so levels may lie further from one edge or both than is given, and one just inside the true gap may be missed."]}, "run_times": {"this_property": ["Our DFT code, r²SCAN single point (16 atoms, 45 k-points): 10 s on 4 vCPUs (AMD EPYC).", "Our DFT code, HSE06 single point (16 atoms, 45 k-points): 62 s on 16 vCPUs (AMD EPYC).", "Our DFT code, r²SCAN single point with band energies (16 atoms, 100 k-points, bands at 4 k-points): 15 s on 4 vCPUs (AMD EPYC).", "Our DFT code, r²SCAN DFPT Γ-point phonons, permittivity and Born charges with their ground state (16 atoms, 96 k-points, 336-point k-mesh for the density and further k-points of its own for the field's response): 2.1 min on 16 vCPUs (AMD EPYC).", "pydefect, finite-size charge corrections, 12 runs: 2 s each on 4 vCPUs (Intel Xeon), summing to 24 s.", "Its runs, timed or not, include those on the perfect crystal, and the semilocal search for the defect's structures."]}}